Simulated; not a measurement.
{"step": "C2H4* → CH2CH* + H*", "face": "Rh(211)", "about": "Part of a network of reactions for the thermal atomic layer deposition of Rh on itself. The slab was cut from the crystal at rev-vdW-DF2's lattice (a = 3.811 Å), and is 8.4 Å thick, with its lowest 50% of atoms held. It has (111) terraces three atoms wide, between (100) steps. In rev-vdW-DF2's tests of this slab with Cl, CO and an adatom, a finer k-mesh than the energies' moved an energy of adsorption by up to 0.02 eV (1.3%), a wider cell (where the site was the same) by 0.006 eV (0.4%), and more held layers by 0.03 eV (1.7%), where the percentages are of those energies' mean size. The clean slab has no moment in rev-vdW-DF2, but r²SCAN+rVV10 has a magnetic state that is 2 meV an atom lower, which isn't used.", "method": "Plane-wave PAW DFT in our DFT code. rev-vdW-DF2 made the structures and vibrations, from starts that learned potentials proposed, and r²SCAN+rVV10, optB88-vdW and RPBE are single points on those structures. optB88-vdW is close kin to rev-vdW-DF2, so their agreement shows little, and RPBE has no dispersion, so it binds large fragments too weakly. A star marks what is adsorbed. Each fragment is alone in its cell on a clean face, where a film that grows is crowded and rough. Energies are electronic, with no zero-point energy unless they say so. The slab is Rh72, with its lowest 36 atoms held, in a cell of 1.07 nm² by 25 Å, with a dipole correction. Its k-mesh is 2×2 shifted for structures and 3×3 for energies, which are extrapolated from a Gaussian smearing of 0.2 eV. Each energy had a search for lower electronic states. rev-vdW-DF2's also tested for a magnet, and the other methods have spin only where it found one. Wavenumbers are with the slab held still, so by the reduced mass the stretch of a bond to one of its atoms is too low, by up to about half where that atom is much the lighter. Reactants and products are each at their lowest found, and apart, from runs that aren't among those timed here. Free molecules and solids were relaxed in rev-vdW-DF2 too, in cells and meshes of their own, and each method has one cutoff for them and the slab. Atoms count as bonded within 1.22 times the sum of their covalent radii plus 0.1 Å, and hollows of different stacking aren't told apart.", "search": "The learned potential PET-MAD began 18 scans and 40 guesses with the bonds half made, and refined the lowest, which it also tried at 24 other places. Another learned potential climbed from 32 copies of the lowest tops. DFT tried 3 of the lowest paths, and a lower one may exist. Moves between sites and conformers are taken to be faster than the step. One calculator jumped between all these structures, which is the likely cause of any warning on its trajectory's energy.", "known_errors": ["Against 15 barriers of small molecules on Ru, Rh, Ir and NiAl, derived from measurements (three are those of functionals that match molecular beams, one of them RPBE), the mean absolute error was 0.41 eV (46% of the mean size) in rev-vdW-DF2, 0.50 (55%) in r²SCAN+rVV10, 0.35 (39%) in optB88-vdW and 0.16 (18%) in RPBE. On average rev-vdW-DF2 put the 7 from the gas 0.56 eV (77%) too low, the 5 splittings on the surface 0.29 eV (31%) too low and the 3 recombinations 0.28 eV (22%) too high. In rev-vdW-DF2, 29 differences between them of over 0.2 eV (0.87 on average) were 58% off, and 86% had the right sign. So rev-vdW-DF2 missed our pass mark (0.2 eV and 25%, with differences under 50% off and 85% right in sign). RPBE met it. Trends between faces are barely tested. No measured case had a halogen, a precursor or a large ligand, or was on Mo or a silicide.", "A random 162 steps were searched again on PET-MAD alone, about three times as hard and from another seed. In rev-vdW-DF2 its top was over 0.1 eV lower (about 14% of a typical barrier) in 24, and that much higher in 11. Only 10 of the lower ones were converged saddles that lead to the products, and those were at most 0.5 eV lower.", "As a test of the program alone, VASP made r²SCAN+rVV10 single points on the same structures for 1099 steps of smaller fragments without spin. Its barriers differed from our DFT code's by a mean 0.004 eV (0.6% of their mean size), and by at most 0.03."], "outcome": "The top is a saddle that was converged on DFT's forces, with a negative curvature along its mode. DFT relaxations from its two sides gave the structures before and after it. Those could stop at 0.05 eV/Å, so either may be a shelf and no true minimum.", "top_above_the_reactants_eV": {"rev-vdW-DF2": 0.44, "r²SCAN+rVV10": 0.44, "optB88-vdW": 0.47, "RPBE": 0.48, "range": "0.04 eV, 9% of their mean size (0.03 eV without RPBE)"}, "top_above_the_free_molecule_eV": {"rev-vdW-DF2": -1.19, "r²SCAN+rVV10": -1.43, "optB88-vdW": -1.09, "RPBE": -0.45, "range": "0.98 eV, 94% of their mean size (0.34 eV without RPBE)", "signs": "agree"}, "reaction_energy_eV": {"rev-vdW-DF2": 0.0, "r²SCAN+rVV10": -0.04, "optB88-vdW": 0.01, "RPBE": 0.04, "range": "0.08 eV, of values near zero (0.05 eV without RPBE)", "signs": "differ, but only by RPBE's"}, "rates": {"about": "By transition-state theory, at kT/h over the highest in free energy of the top and the two sides, with no tunnelling, diffusion or count of equivalent paths. Where two fragments meet, a constant is per site, and is to be multiplied by both coverages. The adsorbate's atoms vibrate harmonically on a rigid slab, with imaginary modes and those under 50 cm⁻¹ raised to that, which understates the entropy of what is loosely bound.", "°C": [200, 300, 400], "forward": {"rev-vdW-DF2_zero_point_change_to_the_top_eV": -0.13, "rev-vdW-DF2_prefactor_over_the_top_at_300_°C_per_s": "4.0e+12", "log10_rate_constant_per_s": {"rev-vdW-DF2": [9.3, 9.9, 10.3], "r²SCAN+rVV10": [9.2, 9.8, 10.3], "optB88-vdW": [8.8, 9.6, 10.1], "RPBE": [8.8, 9.5, 10.0], "range": [0.5, 0.4, 0.3], "range_without_RPBE": [0.5, 0.3, 0.2]}}, "backward": {"rev-vdW-DF2_zero_point_change_to_the_top_eV": 0.0, "rev-vdW-DF2_prefactor_over_the_top_at_300_°C_per_s": "6.4e+12", "log10_rate_constant_per_s": {"rev-vdW-DF2": [8.1, 8.9, 9.5], "r²SCAN+rVV10": [7.6, 8.6, 9.2], "optB88-vdW": [7.9, 8.8, 9.4], "RPBE": [8.1, 9.0, 9.6], "range": [0.5, 0.4, 0.4], "range_without_RPBE": [0.5, 0.3, 0.3]}}, "from_the_gas": {"about": "Of an ideal gas that is trapped at every collision, and then either leaves or takes this step, on 15 sites a nm².", "collisions_per_site_and_s_at_10_Pa": [15000.0, 14000.0, 13000.0], "log10_chance_per_collision": {"rev-vdW-DF2": [0.0, 0.0, 0.0], "r²SCAN+rVV10": [0.0, 0.0, 0.0], "optB88-vdW": [0.0, 0.0, 0.0], "RPBE": [0.0, 0.0, -0.1], "range": [0.0, 0.0, 0.1], "range_without_RPBE": [0.0, 0.0, 0.0]}}}, "in_rev-vdW-DF2": {"apart": {"C2H4*": "C to 2 Rh; C to 1 Rh", "CH2CH*": "C to 2 Rh; C to 1 Rh", "H*": "H to 2 Rh"}, "along_the_path": {"before": {"eV_against_the_top_on_the_structures_mesh": -0.43, "parting_C1–H3_Å": 1.13, "bonded": "C to 2 Rh; C to 1 Rh"}, "top": {"eV_against_the_top_on_the_structures_mesh": 0.0, "parting_C1–H3_Å": 1.66, "bonded": "C to 2 Rh; H to 1 Rh; C to 1 Rh"}, "after": {"eV_against_the_top_on_the_structures_mesh": -0.46, "parting_C1–H3_Å": 2.74, "bonded": "C to 2 Rh; H to 2 Rh; C to 1 Rh"}}, "at_the_top": {"bonds_to_the_slab_Å": {"C1–Rh(s)": [2.04, 2.14], "H3–Rh(s)": [1.62], "C4–Rh(s)": [2.16]}, "own_bonds_Å": {"C1–H2": 1.1, "C1–C4": 1.41, "C4–H5": 1.09, "C4–H6": 1.09}, "bader_charge_e": -0.16, "bader_charges_e": {"C1": -0.21, "H2": 0.06, "H3": -0.01, "C4": -0.1, "H5": 0.04, "H6": 0.06}, "work_function_eV": {"clean": 5.15, "with_it": 4.85}, "d_band_centre_of_the_bonded_atoms_when_clean_eV": -1.6, "largest_move_of_a_slab_atom_Å": 0.12, "wavenumbers_cm-1": "758i 87 205 280 374 433 522 664 868 895 951 1169 1227 1426 1870 2999 3017 3084", "structure_Å": "C1 0.00 0.00 1.65; H2 -0.59 -0.73 2.22; H3 1.54 -0.62 1.66; C4 -0.08 1.37 1.97; H5 -0.78 1.70 2.75; H6 0.75 2.06 1.77; Rh(s) -1.03 1.01 0.07; Rh(s) 1.12 -0.74 0.11"}}, "notes": ["No barrier was sought between the gas and its adsorbed state."], "run_times": ["a search for a fragment's poses with the learned potential PET-MAD (78 atoms): 132 s on 16 vCPUs (AMD EPYC).", "a search for a step's saddles with the learned potential PET-MAD (78 atoms): 380 s on 16 vCPUs (AMD EPYC).", "rev-vdW-DF2 search for a saddle and its ends in our DFT code, with the learned potential PET-MAD choosing the steps (78 atoms): 709 s on 16 vCPUs (AMD EPYC).", "rev-vdW-DF2 relaxation of a slab in our DFT code (72 atoms): 34 s on 16 vCPUs (AMD EPYC).", "rev-vdW-DF2 single point on a slab in our DFT code, with a search for lower electronic states, 3 runs (72 to 78 atoms): 25 to 452 s each on 16 vCPUs (AMD EPYC, Intel Xeon).", "r²SCAN+rVV10 single point on a slab in our DFT code, with a search for lower electronic states, 2 runs (72 to 78 atoms): 122 to 458 s each on 16 vCPUs (AMD EPYC, Intel Xeon).", "optB88-vdW single point on a slab in our DFT code, with a search for lower electronic states, 2 runs (72 to 78 atoms): 38 to 76 s each on 16 vCPUs (AMD EPYC).", "RPBE single point on a slab in our DFT code, with a search for lower electronic states, 2 runs (72 to 78 atoms): 29 to 46 s each on 16 vCPUs (AMD EPYC).", "searches for saddles and their ends with a learned potential, and not DFT (78 atoms): 23 s on one shared H100.", "rev-vdW-DF2 force constants of an adsorbate by finite differences in our DFT code (78 atoms): 1,278 s on 16 vCPUs (Intel Xeon)."]}